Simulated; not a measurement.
{"formula": "Li2PaNpS4", "space_group": "P2/m", "property": "band gap", "method": {"name": "HSE06, without phonons or spin–orbit coupling", "program": "dft", "known_error": "In our tests HSE06 left no gap in two magnets that are measured to have one of about 1 eV or more."}, "notes": ["The calculation keeps the crystal's symmetry, so it could miss a gap that needs orbitals or charges to order, or atoms to pair.", "The remaining notes are on the crystal's structure and ground state.", "Few compounds of Pa have been made, so a missing competing phase is likelier than usual.", "A partly filled 5f shell has several states in r²SCAN, and a calculation can end in one that is up to 0.1 eV per atom above the lowest, with another gap and another ranking of the magnetic orders.", "The ground state's moments on protactinium and neptunium are the spins alone, without the orbital moments that spin–orbit coupling brings. The real moments on protactinium and neptunium, and their order, may be quite different, or they may vanish.", "r²SCAN puts the filled 5f levels of protactinium and neptunium too high and the empty ones too low, which can close a gap.", "r²SCAN can give a metal moments that are too large, or that the real one lacks, and can choose the wrong order."], "caution": "Some of these results are doubtful; see the notes after them.", "structure": {"cell": {"a": 6.683, "b": 3.902, "c": 6.845, "beta": 109.63}, "sites": [["Li", "1a", 0, 0, 0], ["Li", "1f", 0, 0.5, 0.5], ["Pa", "1e", 0.5, 0.5, 0], ["Np", "1g", 0.5, 0, 0.5], ["S", "2m", 0.2415, 0, 0.7504], ["S", "2n", 0.2419, 0.5, 0.2393]], "relaxed_in": "r²SCAN", "starting_structure": "a calculated one from the Alexandria database"}, "values": {"band_gap_eV": 0.0}, "ground_state": {"method": "r²SCAN", "program": "dft", "energy_above_hull_meV_per_atom": 52, "band_gap_eV": 0.0, "band_gap_with_spin_orbit_eV": 0.0, "magnetic_order": "antiferromagnetic"}, "notes_on_the_results": {"notes": ["HSE06's state is the lower of two that were found with the d or f orbitals filled differently, by 12 meV per atom."]}, "run_times": {"this_property": ["HSE06 single point with band energies (16 atoms, 48 k-points, bands at 7 k-points, spin-polarised): 24 min on 16 vCPUs (Intel Xeon).", "HSE06 single point with band energies (16 atoms, 48 k-points, bands at 7 k-points, spin-polarised): 63 min on 32 vCPUs (Intel Xeon).", "PBEsol+U single point, 3 runs (16 atoms, 8 k-points, spin-polarised): 30 s to 2.2 min each on 4 vCPUs (Intel Xeon), summing to 3.3 min.", "PBEsol+U search for the lowest filling of the orbitals (16 atoms, 8 k-points, spin-polarised, light settings): 8.3 min on 4 vCPUs (Intel Xeon).", "Together these used 41 vCPU-hours."]}}